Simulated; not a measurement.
{"formula": "MgInCl3", "space_group": "Pnma", "property": "spin–orbit splittings at the band edges", "method": {"name": "r²SCAN with spin–orbit coupling", "program": "dft", "known_error": "In our tests on 11 semiconductors with no atom heavier than tellurium, r²SCAN's split-off energies were typically 5% under the measured ones (in Carrier and Wei, arXiv:cond-mat/0403409), while its gaps are usually too narrow, and its spin splittings have had only one test against measurement (Sakano et al., arXiv:1205.3005)."}, "notes": ["The bands, and so the gap, were made self-consistent with spin–orbit coupling, with no atom moved.", "The crystal has an inversion, which with time reversal keeps every level twofold, so no band's spins are split.", "Coordinates of k are in the reciprocal axes of the conventional cell.", "The remaining notes are on the crystal's structure and ground state.", "The gap of a halide in r²SCAN+rVV10 is typically 25 to 35% too narrow, by our tests."], "values": {"r²SCAN_gap_without_the_coupling_eV": 2.29, "r²SCAN_gap_with_the_coupling_eV": 2.27, "valence_top_at": "near k = (0.08, 0, 0)", "conduction_bottom_at": "near k = (0, 0.49, 0)", "valence_spin_splitting_meV": 0, "valence_spin_splitting_coefficient_α_eV_Å": 0, "conduction_spin_splitting_meV": 0, "conduction_spin_splitting_coefficient_α_eV_Å": 0}, "structure": {"cell": {"a": 8.948, "b": 3.699, "c": 14.638}, "sites": [["Mg", "4c", 0.1602, 0.25, 0.0547], ["In", "4c", 0.4628, 0.25, 0.8242], ["Cl", "4c", 0.0233, 0.25, 0.9018], ["Cl", "4c", 0.177, 0.25, 0.5005], ["Cl", "4c", 0.2714, 0.25, 0.2065]], "relaxed_in": "r²SCAN+rVV10", "starting_structure": "a calculated one from the Alexandria database"}, "ground_state": {"method": "r²SCAN+rVV10", "program": "dft", "energy_above_hull_meV_per_atom": 0, "magnetic_order": "none"}, "notes_on_the_results": {"notes": ["Without the coupling, neither edge is a threefold level that lies clear of the other bands, so no split-off energy is given."]}, "run_times": {"this_property": ["r²SCAN single point, 2 runs (20 atoms): 18 s (20 k-points) and 37 s (84 k-points) on 4 vCPUs (Intel Xeon).", "r²SCAN single point with band energies, 2 runs (20 atoms, 20 k-points): 16 s (bands at 41 k-points) and 18 s (bands at 93 k-points) on 16 vCPUs (Intel Xeon).", "r²SCAN single point with band energies, 2 runs (20 atoms, 20 k-points): 23 s (bands at 12 k-points) and 25 s (bands at 18 k-points) on 4 vCPUs (Intel Xeon).", "r²SCAN+SOC single point with band energies (20 atoms, 20 k-points, with a search for the band edges over many further k-points): 24 s on 16 vCPUs (Intel Xeon).", "Together these used 22 vCPU-minutes."]}}